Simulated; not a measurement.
{"formula": "YbTe", "space_group": "Fm-3m", "property": "the optical frequencies, with the atoms that move in each", "method": {"name": "lattice dynamics at Γ, starting from the crystal as relaxed in HSE06", "program": "our DFT code", "run_in": "HSE06", "as_run": ["Our DFT code calculated the vibrations at Γ by perturbation theory in HSE06, for the relaxed crystal."], "in_general": "The harmonic frequencies at the zone centre of the primitive cell are calculated in the ground state's own method and magnetic order, for a metal or an insulator. They leave out the longitudinal shift, anharmonicity and the rest of the zone, so they can't show that a crystal is stable. Against 15 or more crystals' measurements, r²SCAN's and HSE06's highest frequency was typically 2 or 3% off, more if soft. Our DFT code gives the force constants, or VASP the forces on displaced atoms, from which our own scripts take them. The scripts impose the crystal's symmetry and the acoustic sum rule, and find the modes."}, "notes": ["Our DFT code calculated the vibrations at Γ by perturbation theory in HSE06, for the relaxed crystal."], "structure": {"cell": {"a": 6.4}, "sites": [["Yb", "4a", 0, 0, 0], ["Te", "4b", 0.5, 0.5, 0.5]], "relaxed_in": "HSE06", "starting_structure": "a measured one from the Crystallography Open Database"}, "values": {"lowest_optical_vibration_at_Γ_in_cm⁻¹": 103, "highest_vibration_at_Γ_without_the_longitudinal_shift_in_cm⁻¹": 103}, "notes_on_the_results": {"notes": ["Optical vibrations at Γ in cm⁻¹: 103 (×3). Its kinetic energy is 58% Te and 42% Yb.", "Each element's frequency in cm⁻¹, if one of its atoms moved in every primitive cell, all in step, with the other atoms held, as a root mean square over sites and directions: Yb 67 and Te 78. The root mean square of all the frequencies at Γ, with the three acoustic ones as zero, is 73 cm⁻¹."]}, "run_times": {"this_calculation": ["Our DFT code, HSE06 DFPT Γ-point phonons with their ground state (2 atoms, 8×8×8 k-mesh): 57 s on 32 vCPUs (AMD EPYC)."]}}